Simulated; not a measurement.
{"formula": "YPS4", "space_group": "I4_1/acd", "property": "point defect", "of": {"defect": "As on S's site", "site": ["S", "32g", 0.0882, 0.1133, 0.0034]}, "method": {"name": "r²SCAN supercell at one k-point, searched from several starting structures in PBEsol, corrected for its size, and set against HSE06's band edges", "program": "VASP 6.6.1, with our DFT code for the band edges and the permittivity, and pydefect 0.10.1 for the correction", "known_error": "Twenty-four acceptors' levels were 0.26 eV from measured ones on average, and mostly too deep; formation energies were 0.5 eV off for Schottky and Frenkel pairs, nearly all in halides, and a like calculation of neutral oxygen vacancies was 0.8 eV off."}, "notes": ["The remaining notes are on the crystal's structure and ground state.", "The gap in r²SCAN is typically 20 to 30% too narrow, by our tests."], "caution": "Some of these results are doubtful; see the notes after them.", "structure": {"origin_choice": 2, "cell": {"a": 10.74, "c": 19.095}, "sites": [["Y", "8a", 0, 0.25, 0.375], ["Y", "8b", 0, 0.25, 0.125], ["P", "16e", 0.0377, 0, 0.25], ["S", "32g", 0.0661, 0.0043, 0.8391], ["S", "32g", 0.0882, 0.1133, 0.0034]], "relaxed_in": "r²SCAN", "starting_structure": "a measured one from the Crystallography Open Database"}, "values": {"host_band_gap_eV": 3.21, "stable_charges": [3, 1, -1], "further_charges_may_be_stable": true, "transition_levels": [{"charges": "+3/+1", "above_valence_band_eV": 0.29, "below_conduction_band_eV": 2.91}, {"charges": "+1/-1", "above_valence_band_eV": 1.66, "below_conduction_band_eV": 1.55}], "formation_energy_with_fermi_level_at_valence_band_top_eV": {"+3": -0.4, "+2": -0.04, "+1": 0.18, "0": 2.02, "-1": 3.5}, "formation_energy_with_fermi_level_in_mid_gap_eV": 1.79, "growth_for_these_energies": {"favours_the_defect": "most", "chemical_potentials_from_elements_at_0_K_eV": {"As": 0.0, "S": -0.53}, "in_equilibrium_with": ["elemental As", "elemental P", "solid Y₂S₃ (structure by analogy)"]}, "capture_of_a_carrier": {"charge_before": 0, "captures": "electron", "zero_phonon_line_eV": 1.72, "relaxation_energy_eV": 1.01, "mean_phonon_energy_meV": 26, "huang_rhys_factor": 38.3, "classical_barrier_to_nonradiative_capture_eV": 0.12, "emission_peak_if_radiative_eV": 0.71, "emission_width_at_300_K_eV": 0.56}}, "ground_state": {"method": "r²SCAN", "program": "our DFT code", "energy_above_hull_meV_per_atom": 0, "magnetic_order": "none"}, "notes_on_the_results": {"notes": ["Charges from +3 to −1 were calculated, in a supercell of 48 atoms whose images lie 10.7 Å apart. There, at one mean-value k-point, away from Γ, VASP relaxed 17 defect structures with PBEsol, and then, with r²SCAN, the best at each charge that the defect held. A relaxation stops, often at its first step in the second functional, once it is predicted to gain under 4 meV more in the first or 8 meV in the second, and that gain is counted. One that runs out of steps may have up to 50 meV left. The size correction (after Kumagai and Oba) uses a static permittivity of 10.3 to 11.8 by axis. Of two sites it is on the one that is lowest at a charge of −1, by 0.12 eV in PBEsol. Its other charges were started only there, and on another site its levels may differ.", "Aligned by the mean electrostatic potential, HSE06's valence-band top lies 0.41 eV below r²SCAN's, and its conduction-band bottom 0.23 eV above r²SCAN's, whose gap is 2.57 eV with the supercell's settings. Unless it is said below, a deep level stays put while those edges move, so its depth changes by that edge's shift.", "The level (+3/+1) takes more than one electron at once, but there the charge +2 lies 0.07 eV higher, so near that a negative U isn't shown. The level (+1/−1) takes more than one electron at once (negative U), and there the charge 0 lies 0.17 eV higher.", "At a charge of −1, it has 1 P at 2.19 Å and 2 Y at 2.89 to 2.96 Å, where S had 1 P at 2.04 Å and 2 Y at 2.91 to 3.01 Å. At a charge of +1, it has 1 P at 2.36 Å, 1 S at 2.39 Å and 2 Y at 2.97 Å, where S had 1 P at 2.04 Å and 2 Y at 2.91 to 3.01 Å, and lies 0.6 Å off the site. At a charge of +3, it has 2 S at 2.33 to 2.39 Å and 1 P at 2.57 Å, where S had 1 P at 2.04 Å and 1 Y at 2.91 Å (of which 1 Y is now 4.28 Å away), and lies 1.4 Å off the site, and one S atom has moved 1.0 Å towards the defect's site.", "At a charge of 0 the defect can capture an electron from the conduction-band bottom, which frees 1.72 eV. The atoms then move, by 8.5 amu^½ Å in mass-weighted distance, and give 1.01 eV to phonons, so the emission peaks at 0.71 eV. Of that relaxation, 0.18 eV is the correction for the cell's size, mostly for the ions' polarisation beyond it. The motion and its forces are only those within the cell. By the forces that set off that motion, the phonons' mean energy is 26 meV, and so the Huang–Rhys factor is 38. That makes the band 0.39 eV wide at half its height in the cold, and 0.56 eV at 300 K. The two states' parabolas cross 0.12 eV up, which is the classical barrier to capture without light. Any error in HSE06's gap passes into these energies. This capture is at the level (0/−1), 1.49 eV above the valence-band top and 1.72 eV below the conduction-band bottom. That isn't among the levels above, since the state at a charge of 0 misses being stable by 0.17 eV where it comes nearest. In that state, with one unpaired electron and 68% of the atoms' spin on one P and two S, it has 1 S at 2.29 Å, 1 P at 2.31 Å and 1 Y at 2.96 Å, where S had 1 P at 2.04 Å and 1 Y at 2.91 Å, and lies 0.3 Å off the site, and one S atom has moved 1.0 Å towards the defect's site. Stiff modes rule the phonons' mean energy, so the Huang–Rhys factor is a lower bound. The electron is taken from its band's edge, though by this method it first traps itself in this crystal, by perhaps 0.21 eV, which would lower the zero-phonon line by as much. In our tests in GaN, this method's emission peaks were 0.15 to 0.9 eV too low.", "That near the valence-band top, and at so high a charge, (+3/+1) may not lie in the gap at all, given the error of the correction for the cell's size.", "With the Fermi level less than 0.13 eV above the valence-band top its energy is below zero, so it would form until it had pushed the Fermi level back.", "The level (+3/+1) lies inside r²SCAN's own valence band, and would leave the gap if it moved with that edge to HSE06's. By this method, the last hole at a charge of +3 is bound hardly more deeply, if at all, than one that traps itself in the perfect crystal, which gains 0.20 eV with its self-interaction avoided. So it may belong or pass to the host, and that charge may not be stable. Only the nearest neighbours are listed, so longer bonds may be left out. HSE06 often makes so wide a gap too narrow, by a few tenths of an eV or, in the widest, by over 2 eV, so levels may lie further from one edge or both than is given, and one just inside the true gap may be missed. The edges' error also passes into the formation energies of charged states, and of those with a shallow or localised carrier.", "The remaining notes are on the crystal's structure and ground state.", "Only estimates put some other structures of this formula higher, so one may still be lower. They rest on stored DFT results in our DFT code's r²SCAN+rVV10, shifted by a fit to the scale of our DFT code's r²SCAN. Only the shift depends on structures that a learned potential relaxed."]}, "run_times": {"this_property": ["Our DFT code, r²SCAN single point (48 atoms, 16 k-points): 24 s on 4 vCPUs (Intel Xeon).", "Our DFT code, HSE06 single point with band energies (48 atoms, 2×2×2 k-mesh, bands at 2 k-points): 3.5 min on 32 vCPUs (Intel Xeon).", "Our DFT code, r²SCAN single point with band energies (48 atoms, 16 k-points, bands at 4 k-points): 15 s on 16 vCPUs (Intel Xeon).", "Our DFT code, r²SCAN DFPT Γ-point phonons, permittivity and Born charges with their ground state (48 atoms, 16 k-points, further k-points of its own for the field's response): 2.5 min on 16 vCPUs (AMD EPYC).", "pydefect, finite-size charge corrections, 20 runs: 2 to 3 s each on 4 vCPUs (AMD EPYC), summing to 50 s.", "Its runs, timed or not, include those on the perfect crystal, and any on an element, but not those behind its hull of competing phases."]}}